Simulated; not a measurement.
{"property": "hyperfine couplings of a paramagnetic defect, as ESR and ENDOR would see them", "host": "4H-SiC", "formula": "SiC", "defect": "Mg on a site of Si next to P on a site of C", "symbol": "Mg_Si–P_C", "charge": 1, "spin_S": "1", "lies_on": "the quasi-cubic site of C and the quasi-cubic site of Si", "method": "Every coupling is calculated by DFT, and not measured, in the plane-wave PAW program VASP 6.6.1 (a patched build), with the tensors as in Szász, Hornos, Marsman and Gali (Phys. Rev. B 88, 075202). Each is under its method's name: the screened hybrid HSE06; DD-PBE0, an unscreened hybrid with a share of 1/ε∞ = 0.151 of exact exchange (with ε∞ from r²SCAN in our DFT code); the meta-GGA r²SCAN; or the GGA PBEsol. With less exact exchange a trapped carrier tends to spread further. The cell has 160 sites, on r²SCAN's lattice from our DFT code, with the Γ point alone, a cutoff of 405 eV and the PAW files C, Mg_pv, P_GW and Si_GW. The starting structure and the spin came from an earlier search over sites, shapes and spins, in r²SCAN and HSE06 in our DFT code. HSE06 relaxed it at that spin, aiming at forces under 0.05 eV/Å. Each method was then made self-consistent at that one structure and spin, from HSE06's orbitals. To show the one k-point's error, which is probably smaller in the hybrids, PBEsol was also run on a 2×2×2 Monkhorst–Pack mesh. The contact term includes VASP's perturbative term for the core's polarisation at C, which VASP finds with a GGA's potential in every method. It leaves out the frozen core's polarisation at Mg, P and Si. The calculation is scalar-relativistic, with no spin–orbit coupling, and so has no g shift and no orbital term. It has no vibrations either. Nuclear spins, moments and abundances are from EasySpin's table, after Stone (IAEA INDC(NDS)-0658 and 0650).", "lab_check": "For nuclei other than transition-metal guests' own, the method passed its check against 73 measured couplings of 45 centres: HSE06's median error in a coupling's size was 7%, with 65 within 30%. DD-PBE0's was 7%, r²SCAN's 10% and PBEsol's 19%. HSE06's median error in 16 measured quadrupole couplings' sizes was 8%, and 58 of 71 centres had the point group of their source's model. Signs weren't checked, and many of the measured values were read from abstracts or from others' tables. Another 8 measured centres have no finished calculation.", "known_error": "In tests in HSE06 on a few centres, the largest coupling of the atom with the most spin changed by up to 7% in a cell twice as large (5 centres, in SiC, AlN, Si₃N₄ and HfO₂), by up to 3% with a higher cutoff and finer grids (9 centres), and by under 1% when relaxed further (10). In the first two of those tests, weaker couplings changed by up to 11% and 6%. All of those were at the Γ point. For five more centres in smaller cells of InGaZnO₄, In₂O₃ and ZnO, three of them at a mean-value point, the higher cutoff and finer grids changed none by over 4%. In narrower gaps the spin reaches further, and the errors are larger: for Se⁺ in Si, in PBEsol, 512 sites on a mesh changed the nearest Si's coupling by about 20%, and a weaker one by over a factor of two. Each PAW file was tested on a few small radicals or free ions, against all-electron X2C in PySCF in the same functional, with the coupling's operator by our own code. Each isotope below has VASP's error in a for the worst test with s-like spin, and for the worst with pure p or d spin, whose a comes from polarisation alone, where there was such a test. Those errors are percentages of the all-electron HSE06 value, and a positive one lies on the side away from zero. With p or d spin, much of r²SCAN's and PBEsol's difference from HSE06 in a is this error in the core's treatment, so b and the atoms' spins compare the functionals more fairly. The field gradients weren't tested in that way. Quadrupole couplings of B, Zn, Ga, Ge and In may be somewhat off. Searching 61 defects again, with three times the random moves, found a lower state at 7 of their 183 stable charges (4%).", "definitions": "Couplings are for H = S·A·I, with the state's whole spin S, and include the sign of the isotope's magnetic moment. The isotropic part a is the contact term. The axial part b is half of the dipolar principal value of largest size, so an axial tensor has a + 2b along its axis and a − b across it. At g = 2, 28.0 MHz splits a line by 1 mT. Vzz is the electric field gradient's principal value of largest size, and η is |Vxx − Vyy|/|Vzz|. In the methods other than HSE06, b and Vzz are from the principal values whose axes lie nearest to HSE06's. An atom's spin is the net spin, in electrons, of all the space that is nearer to it than to any other atom, so a vacancy's is shared among its neighbours. The parts by angular momentum are those within its PAW sphere, which misses much of a diffuse orbital and can take in some of a neighbour's. Places are in Å from the defect's middle. They and the axes are in the Cartesian frame of the primitive cell below. A small v is a vacancy.", "notes": ["Another state, with Sz = 0, was relaxed too, and in HSE06 lies 0.03 eV above this one. That one has opposed spins, and so is a mixture of spin states, whose own energies usually lie further apart."], "structure_in_HSE06": {"in_words": "One Mg lies 0.64 Å from a 4-fold site of Si, with 4 C at 2.02 to 2.44 Å and 1 P at 2.36 Å. One P lies on a 4-fold site of C, with 3 Si at 2.14 to 2.16 Å and 1 Mg at 2.36 Å. Those two atoms are 2.36 Å apart.", "atoms_as_element_x_y_z_spin": ["Mg 0.03 0.02 -1.18 0.10", "P -0.03 -0.02 1.18 0.14", "C 1.78 1.03 -1.27 0.02", "C -1.81 1.04 -1.25 0.56", "C 0.00 -2.09 -1.25 0.56", "Si -1.73 -1.00 2.05 0.00", "Si 0.01 1.98 2.02 0.02", "Si 1.72 -0.98 2.02 0.02", "C 0.02 0.01 -3.62 0.04"]}, "spin_on_all_atoms_by_element": {"HSE06": {"C": 1.66, "Mg": 0.1, "P": 0.14, "Si": 0.1}, "DD-PBE0": {"C": 1.65, "Mg": 0.1, "P": 0.13, "Si": 0.12}, "r²SCAN": {"C": 1.7, "Mg": 0.09, "P": 0.12, "Si": 0.09}, "PBEsol": {"C": 1.66, "Mg": 0.08, "P": 0.1, "Si": 0.17}, "PBEsol on the mesh": {"C": 1.61, "Mg": 0.09, "P": 0.12, "Si": 0.18}}, "isotopes": {"³¹P": {"I": "1/2", "γ/2π_MHz/T": 17.251, "natural_abundance_percent": 100.0, "tests_on_radicals": {"with s-like spin": {"all_electron_a_in_HSE06_MHz": 1159, "VASP's_error_percent": {"HSE06": 2, "r²SCAN": -4, "PBEsol": 3}}, "with pure p spin": {"all_electron_a_in_HSE06_MHz": 131, "VASP's_error_percent": {"HSE06": 14, "r²SCAN": -21, "PBEsol": 31}}, "VASP's_error_in_b_in_HSE06_percent": -1}}, "²⁵Mg": {"I": "5/2", "γ/2π_MHz/T": -2.608, "Q_barn": 0.199, "natural_abundance_percent": 10.0, "tests_on_radicals": {"with s-like spin": {"all_electron_a_in_HSE06_MHz": -177, "VASP's_error_percent": {"HSE06": 0, "r²SCAN": -6, "PBEsol": 0}}, "VASP's_error_in_b_in_HSE06_percent": 1}}, "¹³C": {"I": "1/2", "γ/2π_MHz/T": 10.708, "natural_abundance_percent": 1.07, "tests_on_radicals": {"with s-like spin": {"all_electron_a_in_HSE06_MHz": 288, "VASP's_error_percent": {"HSE06": 1, "r²SCAN": 9, "PBEsol": 5}}, "with pure p spin": {"all_electron_a_in_HSE06_MHz": 83.2, "VASP's_error_percent": {"HSE06": 5, "r²SCAN": 40, "PBEsol": 19}}, "VASP's_error_in_b_in_HSE06_percent": 3}}, "²⁹Si": {"I": "1/2", "γ/2π_MHz/T": -8.465, "natural_abundance_percent": 4.6832, "tests_on_radicals": {"with s-like spin": {"all_electron_a_in_HSE06_MHz": -416, "VASP's_error_percent": {"HSE06": 1, "r²SCAN": -5, "PBEsol": 2}}, "with pure p spin": {"all_electron_a_in_HSE06_MHz": -145, "VASP's_error_percent": {"HSE06": 3, "r²SCAN": -15, "PBEsol": 8}}, "VASP's_error_in_b_in_HSE06_percent": -1}}}, "about_the_shells": "No symmetry was imposed on the runs. The approximate point group has those of the crystal's operations that keep the nearby atoms within 0.07 Å (0.2 Å in a flexible network, if its bonds match), and the main spins and their couplings within 15%, in HSE06 or on a mesh if one was run. Spins and tensors are averaged over it, since the supercell and its k-point often have less symmetry than the defect. Where they split like nuclei by more than that, the group found is too low. A shell is the nuclei of one element that lie about as far from the defect's middle and whose principal values match within about 5% of the largest, by symmetry or by chance. Its values are their mean, and its place, neighbours and axis are those of one of them. Only the defect's own atoms, those with the most spin and the most strongly coupled are given, and none that lies nearly as close to the defect's image in the next cell. The values are for one frozen structure, whose spin can be gathered on fewer atoms than ESR finds. A real centre that hops or tunnels between like distortions shows their average, and one on another of the host's sites may differ.", "approximate_point_group": "Cs", "shells": [{"nucleus": "³¹P", "count": 1, "role": "the defect's own", "place_Å": "-0.03 -0.02 1.18", "from_the_nearest_atom_with_the_most_spin_Å": 3.19, "neighbours": "3 Si at 2.14 to 2.16 Å and 1 Mg at 2.36 Å", "spin_on_each_atom": {"HSE06": 0.137, "DD-PBE0": 0.134, "r²SCAN": 0.119, "PBEsol": 0.097, "PBEsol on the mesh": 0.123}, "spin_in_its_sphere_in_HSE06": {"s": 0.014, "p": 0.085, "d": 0.003}, "isotropic_a_MHz": {"HSE06": 131, "PBEsol": 57.2, "PBEsol on the mesh": 86.2}, "axial_b_MHz": {"HSE06": 26.0, "DD-PBE0": 24.9, "r²SCAN": 21.6, "PBEsol": 15.2, "PBEsol on the mesh": 19.4}, "principal_values_in_HSE06_MHz": [183, 107, 104], "axis_of_b_in_HSE06": "0.15 0.09 0.99"}, {"nucleus": "²⁵Mg", "count": 1, "role": "the defect's own", "place_Å": "0.03 0.02 -1.18", "from_the_nearest_atom_with_the_most_spin_Å": 2.11, "neighbours": "4 C at 2.02 to 2.44 Å and 1 P at 2.36 Å", "spin_on_each_atom": {"HSE06": 0.102, "DD-PBE0": 0.095, "r²SCAN": 0.092, "PBEsol": 0.076, "PBEsol on the mesh": 0.088}, "spin_in_its_sphere_in_HSE06": {"s": 0.003, "p": 0.028, "d": 0.014}, "isotropic_a_MHz": {"PBEsol": -0.07, "PBEsol on the mesh": -2.81}, "axial_b_MHz": {"HSE06": -1.47, "DD-PBE0": -1.34, "r²SCAN": -1.37, "PBEsol": -1.03, "PBEsol on the mesh": -0.91}, "principal_values_in_HSE06_MHz": [-6.13, -3.08, -0.35], "quadrupole_coupling_eQVzz/h_MHz": {"HSE06": -13.5, "DD-PBE0": -12.9, "r²SCAN": -12.5, "PBEsol": -10.7, "PBEsol on the mesh": -10.7}, "η_in_HSE06": 0.11}, {"nucleus": "¹³C", "count": 2, "role": "the one with the most spin in HSE06", "place_Å": "0.00 -2.09 -1.25", "neighbours": "3 Si at 1.85 to 1.89 Å and 1 Mg at 2.11 Å", "spin_on_each_atom": {"HSE06": 0.565, "DD-PBE0": 0.522, "r²SCAN": 0.531, "PBEsol": 0.4, "PBEsol on the mesh": 0.418}, "spin_in_its_sphere_in_HSE06": {"s": 0.018, "p": 0.304}, "isotropic_a_MHz": {"HSE06": 26.2, "DD-PBE0": 22.0, "r²SCAN": 43.9, "PBEsol": 15.7, "PBEsol on the mesh": 15.8}, "core's_part_of_a_in_HSE06_MHz": -31.2, "axial_b_MHz": {"HSE06": 26.4, "DD-PBE0": 24.5, "r²SCAN": 25.6, "PBEsol": 17.9, "PBEsol on the mesh": 19.2}, "principal_values_in_HSE06_MHz": [79.0, -1.08, 0.53], "axis_of_b_in_HSE06": "-0.02 0.93 0.37"}, {"nucleus": "²⁹Si", "count": 2, "place_Å": "1.60 -2.69 -0.53", "from_the_nearest_atom_with_the_most_spin_Å": 1.85, "neighbours": "4 C at 1.85 to 1.88 Å", "spin_on_each_atom": {"HSE06": 0.001, "DD-PBE0": 0.003, "r²SCAN": 0.0, "PBEsol": 0.008, "PBEsol on the mesh": 0.007}, "spin_in_its_sphere_in_HSE06": {"s": -0.004, "p": -0.006, "d": 0.01}, "isotropic_a_MHz": {"HSE06": 15.9, "DD-PBE0": 14.1, "r²SCAN": 14.4, "PBEsol": 9.82, "PBEsol on the mesh": 8.74}, "axial_b_MHz": {"HSE06": -0.37, "DD-PBE0": -0.48, "r²SCAN": -0.47, "PBEsol": -0.6, "PBEsol on the mesh": -0.42}, "principal_values_in_HSE06_MHz": [16.6, 16.0, 15.1]}, {"nucleus": "¹³C", "count": 2, "place_Å": "1.56 -4.46 -1.17", "from_the_nearest_atom_with_the_most_spin_Å": 2.84, "neighbours": "4 Si at 1.87 to 1.90 Å", "spin_on_each_atom": {"HSE06": 0.073, "DD-PBE0": 0.077, "r²SCAN": 0.078, "PBEsol": 0.083, "PBEsol on the mesh": 0.07}, "spin_in_its_sphere_in_HSE06": {"s": 0.003, "p": 0.045}, "isotropic_a_MHz": {"HSE06": 6.99, "DD-PBE0": 5.93, "r²SCAN": 9.2, "PBEsol": 4.14, "PBEsol on the mesh": 5.7}, "core's_part_of_a_in_HSE06_MHz": -4.62, "axial_b_MHz": {"HSE06": 4.21, "DD-PBE0": 4.39, "r²SCAN": 4.43, "PBEsol": 4.35, "PBEsol on the mesh": 3.67}, "principal_values_in_HSE06_MHz": [15.4, 2.87, 2.68], "axis_of_b_in_HSE06": "-0.38 0.92 0.04"}, {"nucleus": "²⁹Si", "count": 2, "place_Å": "-1.58 -2.71 -0.53", "from_the_nearest_atom_with_the_most_spin_Å": 1.85, "neighbours": "4 C at 1.85 to 1.88 Å", "spin_on_each_atom": {"HSE06": -0.001, "DD-PBE0": 0.001, "r²SCAN": -0.002, "PBEsol": 0.005, "PBEsol on the mesh": 0.005}, "spin_in_its_sphere_in_HSE06": {"s": -0.003, "p": -0.008, "d": 0.008}, "isotropic_a_MHz": {"HSE06": 14.7, "DD-PBE0": 13.0, "r²SCAN": 13.7, "PBEsol": 9.17, "PBEsol on the mesh": 9.38}, "axial_b_MHz": {"HSE06": -0.17, "DD-PBE0": -0.15, "r²SCAN": -0.2, "PBEsol": -0.16, "PBEsol on the mesh": -0.2}, "principal_values_in_HSE06_MHz": [15.0, 14.7, 14.4]}, {"nucleus": "²⁹Si", "count": 2, "place_Å": "0.01 -1.84 -3.13", "from_the_nearest_atom_with_the_most_spin_Å": 1.89, "neighbours": "4 C at 1.86 to 1.92 Å", "spin_on_each_atom": {"HSE06": 0.012, "DD-PBE0": 0.013, "r²SCAN": 0.009, "PBEsol": 0.013, "PBEsol on the mesh": 0.015}, "spin_in_its_sphere_in_HSE06": {"s": -0.003, "p": -0.003, "d": 0.011}, "isotropic_a_MHz": {"HSE06": 12.6, "DD-PBE0": 11.4, "r²SCAN": 12.1, "PBEsol": 7.91, "PBEsol on the mesh": 7.72}, "axial_b_MHz": {"HSE06": -0.98, "DD-PBE0": -0.91, "r²SCAN": -0.82, "PBEsol": -0.51, "PBEsol on the mesh": -0.62}, "principal_values_in_HSE06_MHz": [13.8, 13.4, 10.6], "axis_of_b_in_HSE06": "-0.01 -0.20 0.98"}, {"nucleus": "¹³C", "count": 2, "place_Å": "-4.65 0.89 -1.17", "from_the_nearest_atom_with_the_most_spin_Å": 2.85, "neighbours": "4 Si at 1.87 to 1.90 Å", "spin_on_each_atom": {"HSE06": 0.049, "DD-PBE0": 0.052, "r²SCAN": 0.054, "PBEsol": 0.056, "PBEsol on the mesh": 0.054}, "spin_in_its_sphere_in_HSE06": {"s": 0.003, "p": 0.029}, "isotropic_a_MHz": {"HSE06": 5.67, "DD-PBE0": 4.9, "r²SCAN": 7.12, "PBEsol": 3.78, "PBEsol on the mesh": 4.86}, "core's_part_of_a_in_HSE06_MHz": -3.0, "axial_b_MHz": {"HSE06": 2.77, "DD-PBE0": 2.84, "r²SCAN": 2.97, "PBEsol": 2.73, "PBEsol on the mesh": 2.77}, "principal_values_in_HSE06_MHz": [11.2, 3.04, 2.77], "axis_of_b_in_HSE06": "0.98 -0.17 0.10"}], "zero_field_splitting": {"about": "It's for H = D(Sz² − S(S+1)/3) + E(Sx² − Sy²), and has only the electrons' magnetic dipole interaction, in one spin-polarised determinant. That leaves out spin–orbit coupling, which matters beside heavier atoms, or where two spins share one atom or a diatomic. It isn't corrected for spin contamination, which can change it by tens of per cent. A D or an E under about 150 MHz can be wholly the supercell's, and where E is near D/3, D's sign means little. Unless symmetry makes it zero, a small E beside a large D is rough, and is given only as a bound. It missed its check against 8 measured centres in diamond, SiC and h-BN: HSE06's median error in D's size was 42%, with 6 too large, and PBEsol's was 23%.", "D_MHz": {"HSE06": -2152, "DD-PBE0": -1899, "r²SCAN": -2057, "PBEsol": 1363}, "axis_in_HSE06": "-0.50 0.87 0.00"}, "agreement_between_methods": {"about": "Each is against HSE06. The overlap is 1 − Σ|s − s′|/Σ(|s| + |s′|) over all atoms, and is 1 where their spins are the same. The counts and the mean are over the shells above that have a principal value of 5 MHz or more in HSE06, and the mean is of the changes' sizes, in the principal value whose axis lies nearest to that of HSE06's largest.", "DD-PBE0": {"overlap_of_the_atoms'_spins": 0.95, "shells_with_the_same_sign_of_a": "8 of 8", "same_strongest_shell": true, "mean_change_in_the_largest_principal_value_percent": 11}, "r²SCAN": {"overlap_of_the_atoms'_spins": 0.94, "shells_with_the_same_sign_of_a": "8 of 8", "same_strongest_shell": true, "mean_change_in_the_largest_principal_value_percent": 14}, "PBEsol": {"overlap_of_the_atoms'_spins": 0.8, "shells_with_the_same_sign_of_a": "8 of 8", "same_strongest_shell": true, "mean_change_in_the_largest_principal_value_percent": 37}}, "host_crystal": {"space_group": "P6_3mc", "primitive_cell_Å": ["3.0779 0.0000 0.0000", "-1.5390 2.6655 0.0000", "0.0000 0.0000 10.0772"], "supercell_matrix": [[0, 4, 0], [2, -1, -1], [-5, -2, 0]], "nearest_image_Å": 12.3}, "run_times": ["a rough start in PBEsol or PBEsol+U, an HSE06 relaxation, and the couplings in HSE06 and then in the three other methods, and in PBEsol on a mesh, in VASP (160 atoms): 3,002 s on 16 vCPUs (AMD EPYC).", "a rough start in PBEsol or PBEsol+U and an HSE06 relaxation of the other state, in VASP (160 atoms): 1,549 s on 16 vCPUs (Intel Xeon)."]}